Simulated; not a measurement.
{"property": "hyperfine couplings of a paramagnetic defect, as ESR and ENDOR would see them", "host": "monoclinic HfO₂", "formula": "HfO2", "defect": "Sr on a site of Hf next to an interstitial Cu", "symbol": "Sr_Hf–Cu_i", "charge": 2, "spin_S": "1/2", "method": "Every coupling is calculated by DFT, and not measured, in the plane-wave PAW program VASP 6.6.1 (a patched build), with the tensors as in Szász, Hornos, Marsman and Gali (Phys. Rev. B 88, 075202). Each is under its method's name: the screened hybrid HSE06; DD-PBE0, an unscreened hybrid with a share of 1/ε∞ = 0.22 of exact exchange (with ε∞ from r²SCAN in our DFT code); the meta-GGA r²SCAN; or the GGA PBEsol. With less exact exchange a trapped carrier tends to spread further. The cell has 144 sites, on r²SCAN's lattice from our DFT code, with the Γ point alone, a cutoff of 450 eV and the PAW files Cu_pv, Hf_sv, O and Sr_sv_GW. The starting structure and the spin came from an earlier search over sites, shapes and spins, in r²SCAN and HSE06 in our DFT code. HSE06 relaxed it at that spin, aiming at forces under 0.05 eV/Å. Each method was then made self-consistent at that one structure and spin, from HSE06's orbitals. The contact term includes VASP's perturbative term for the core's polarisation at Cu and O, which VASP finds with a GGA's potential in every method. It leaves out the frozen core's polarisation at Hf and Sr. No quadrupole coupling is given for Hf, as the field gradient there depends too much on the PAW file or on spin–orbit coupling. The calculation is scalar-relativistic, with no spin–orbit coupling, and so has no g shift and no orbital term. It has no vibrations either. Nuclear spins, moments and abundances are from EasySpin's table, after Stone (IAEA INDC(NDS)-0658 and 0650).", "lab_check": "For nuclei other than transition-metal guests' own, the method passed its check against 73 measured couplings of 45 centres: HSE06's median error in a coupling's size was 7%, with 65 within 30%. DD-PBE0's was 7%, r²SCAN's 10% and PBEsol's 19%. HSE06's median error in 16 measured quadrupole couplings' sizes was 8%, and 58 of 71 centres had the point group of their source's model. Signs weren't checked, and many of the measured values were read from abstracts or from others' tables. Another 8 measured centres have no finished calculation.", "known_error": "In tests in HSE06 on a few centres, the largest coupling of the atom with the most spin changed by up to 7% in a cell twice as large (5 centres, in SiC, AlN, Si₃N₄ and HfO₂), by up to 3% with a higher cutoff and finer grids (9 centres), and by under 1% when relaxed further (10). In the first two of those tests, weaker couplings changed by up to 11% and 6%. All of those were at the Γ point. For five more centres in smaller cells of InGaZnO₄, In₂O₃ and ZnO, three of them at a mean-value point, the higher cutoff and finer grids changed none by over 4%. In narrower gaps the spin reaches further, and the errors are larger: for Se⁺ in Si, in PBEsol, 512 sites on a mesh changed the nearest Si's coupling by about 20%, and a weaker one by over a factor of two. Each PAW file was tested on a few small radicals or free ions, against all-electron X2C in PySCF in the same functional, with the coupling's operator by our own code. Each isotope below has VASP's error in a for the worst test with s-like spin, and for the worst with pure p or d spin, whose a comes from polarisation alone, where there was such a test. Those errors are percentages of the all-electron HSE06 value, and a positive one lies on the side away from zero. With p or d spin, much of r²SCAN's and PBEsol's difference from HSE06 in a is this error in the core's treatment, so b and the atoms' spins compare the functionals more fairly. The field gradients weren't tested in that way. Quadrupole couplings of B, Zn, Ga, Ge and In may be somewhat off. Searching 61 defects again, with three times the random moves, found a lower state at 7 of their 183 stable charges (4%).", "definitions": "Couplings are for H = S·A·I, with the state's whole spin S, and include the sign of the isotope's magnetic moment. The isotropic part a is the contact term. The axial part b is half of the dipolar principal value of largest size, so an axial tensor has a + 2b along its axis and a − b across it. At g = 2, 28.0 MHz splits a line by 1 mT. Vzz is the electric field gradient's principal value of largest size, and η is |Vxx − Vyy|/|Vzz|. In the methods other than HSE06, b and Vzz are from the principal values whose axes lie nearest to HSE06's. An atom's spin is the net spin, in electrons, of all the space that is nearer to it than to any other atom, so a vacancy's is shared among its neighbours. The parts by angular momentum are those within its PAW sphere, which misses much of a diffuse orbital and can take in some of a neighbour's. Places are in Å from the defect's middle. They and the axes are in the Cartesian frame of the primitive cell below. A small v is a vacancy.", "structure_in_HSE06": {"in_words": "One Cu lies between the sites, with 4 O at 1.81 to 1.83 Å and 2 Hf at 2.58 to 2.59 Å. One Sr lies on a 7-fold site of Hf, with 7 O at 2.28 to 2.53 Å. Those two atoms are 3.10 Å apart.", "atoms_as_element_x_y_z_spin": ["Cu -0.59 1.31 -0.58 0.00", "Sr 0.59 -1.31 0.58 0.02", "O -0.20 -0.24 -1.44 0.00", "O -0.66 0.62 1.10 0.00", "O -1.05 2.88 0.20 0.00", "O -0.57 2.09 -2.23 0.00", "O 1.46 -2.76 2.11 0.00", "O -1.57 -2.18 0.17 0.57", "O 1.90 -2.82 -0.73 0.00", "O 1.81 0.01 2.23 0.00", "O 2.36 0.05 -0.62 0.00", "Hf -2.53 1.50 1.11 0.00", "Hf 1.38 1.01 -2.23 0.00", "O 1.73 2.51 -0.70 0.00", "O -2.94 0.07 -0.46 0.00", "Hf -1.86 3.73 -1.66 0.00", "O -3.41 -2.61 -0.73 0.40"]}, "spin_on_all_atoms_by_element": {"HSE06": {"Cu": 0.0, "Hf": -0.03, "O": 1.01, "Sr": 0.02}, "DD-PBE0": {"Cu": 0.0, "Hf": -0.03, "O": 1.01, "Sr": 0.02}, "r²SCAN": {"Cu": 0.0, "Hf": -0.03, "O": 1.01, "Sr": 0.02}, "PBEsol": {"Cu": 0.0, "Hf": -0.02, "O": 1.0, "Sr": 0.02}}, "isotopes": {"⁸⁷Sr": {"I": "9/2", "γ/2π_MHz/T": -1.851, "Q_barn": 0.305, "natural_abundance_percent": 7.0, "tests_on_radicals": {"with s-like spin": {"all_electron_a_in_HSE06_MHz": -405, "VASP's_error_percent": {"HSE06": -2, "r²SCAN": 24, "PBEsol": -1}}, "VASP's_error_in_b_in_HSE06_percent": 8}}, "⁶³Cu": {"I": "3/2", "γ/2π_MHz/T": 11.3, "Q_barn": -0.22, "natural_abundance_percent": 69.17, "tests_on_radicals": {"with pure d spin": {"all_electron_a_in_HSE06_MHz": -367, "VASP's_error_percent": {"HSE06": -21, "r²SCAN": 2}}, "with s-like spin": {"all_electron_a_in_HSE06_MHz": 5937, "VASP's_error_percent": {"HSE06": 1, "r²SCAN": 1, "PBEsol": 3}}, "VASP's_error_in_b_in_HSE06_percent": 6}}, "¹⁷O": {"I": "5/2", "γ/2π_MHz/T": -5.774, "Q_barn": -0.0256, "natural_abundance_percent": 0.038, "tests_on_radicals": {"with s-like spin": {"all_electron_a_in_HSE06_MHz": -275, "VASP's_error_percent": {"HSE06": 3, "r²SCAN": 15, "PBEsol": 6}}, "with pure p spin": {"all_electron_a_in_HSE06_MHz": -58.8, "VASP's_error_percent": {"HSE06": 5, "r²SCAN": 69, "PBEsol": 19}}, "VASP's_error_in_b_in_HSE06_percent": 2}}, "¹⁷⁷Hf": {"I": "7/2", "γ/2π_MHz/T": 1.728, "Q_barn": 3.37, "natural_abundance_percent": 18.6, "tests_on_radicals": {"with pure d spin": "none", "with s-like spin": {"all_electron_a_in_HSE06_MHz": 511, "VASP's_error_percent": {"HSE06": 10, "r²SCAN": 10, "PBEsol": 12}}, "VASP's_error_in_b_in_HSE06_percent": -7}}}, "about_the_shells": "No symmetry was imposed on the runs. The approximate point group has those of the crystal's operations that keep the nearby atoms within 0.07 Å (0.2 Å in a flexible network, if its bonds match), and the main spins and their couplings within 15%, in HSE06 or on a mesh if one was run. Spins and tensors are averaged over it, since the supercell and its k-point often have less symmetry than the defect. Where they split like nuclei by more than that, the group found is too low. A shell is the nuclei of one element that lie about as far from the defect's middle and whose principal values match within about 5% of the largest, by symmetry or by chance. Its values are their mean, and its place, neighbours and axis are those of one of them. Only the defect's own atoms, those with the most spin and the most strongly coupled are given, and none that lies nearly as close to the defect's image in the next cell. The values are for one frozen structure, whose spin can be gathered on fewer atoms than ESR finds. A real centre that hops or tunnels between like distortions shows their average, and one on another of the host's sites may differ.", "approximate_point_group": "C1", "shells": [{"nucleus": "⁸⁷Sr", "count": 1, "role": "the defect's own", "place_Å": "0.59 -1.31 0.58", "from_the_nearest_atom_with_the_most_spin_Å": 2.37, "neighbours": "7 O at 2.28 to 2.53 Å", "spin_on_each_atom": {"HSE06": 0.019, "DD-PBE0": 0.019, "r²SCAN": 0.018, "PBEsol": 0.019}, "spin_in_its_sphere_in_HSE06": {"s": 0.007, "p": 0.011, "d": 0.011, "f": 0.002}, "isotropic_a_MHz": {"HSE06": -17.8, "DD-PBE0": -17.7, "r²SCAN": -22.6, "PBEsol": -13.6}, "axial_b_MHz": {"HSE06": -5.68, "DD-PBE0": -5.7, "r²SCAN": -5.91, "PBEsol": -5.99}, "principal_values_in_HSE06_MHz": [-29.1, -12.1, -12.1], "axis_of_b_in_HSE06": "0.88 0.46 0.14", "quadrupole_coupling_eQVzz/h_MHz": {"HSE06": -85.3, "DD-PBE0": -85.4, "r²SCAN": -87.9, "PBEsol": -83.5}, "η_in_HSE06": 0.83}, {"nucleus": "⁶³Cu", "count": 1, "role": "the defect's own", "place_Å": "-0.59 1.31 -0.58", "from_the_nearest_atom_with_the_most_spin_Å": 3.7, "neighbours": "4 O at 1.81 to 1.83 Å and 2 Hf at 2.58 to 2.59 Å", "spin_on_each_atom": {"HSE06": 0.0, "DD-PBE0": 0.0, "r²SCAN": 0.0, "PBEsol": 0.0}, "isotropic_a_MHz": {"HSE06": -0.46, "DD-PBE0": -0.51, "r²SCAN": -0.7, "PBEsol": -0.92}, "core's_part_of_a_in_HSE06_MHz": 0.12, "axial_b_MHz": {"HSE06": -0.28, "DD-PBE0": -0.28, "r²SCAN": -0.32, "PBEsol": -0.4}, "principal_values_in_HSE06_MHz": [-1.01, -0.37, 0.01], "axis_of_b_in_HSE06": "-0.19 0.17 0.97", "quadrupole_coupling_eQVzz/h_MHz": {"HSE06": 59.8, "DD-PBE0": 57.3, "r²SCAN": 42.9, "PBEsol": 39.3}, "η_in_HSE06": 0.16}, {"nucleus": "¹⁷O", "count": 1, "role": "the one with the most spin in HSE06", "place_Å": "-1.57 -2.18 0.17", "neighbours": "2 Hf at 2.04 to 2.08 Å, 1 O at 2.09 Å and 1 Sr at 2.37 Å", "spin_on_each_atom": {"HSE06": 0.57, "DD-PBE0": 0.564, "r²SCAN": 0.539, "PBEsol": 0.486}, "spin_in_its_sphere_in_HSE06": {"s": 0.01, "p": 0.488}, "isotropic_a_MHz": {"HSE06": -51.7, "DD-PBE0": -48.7, "r²SCAN": -80.4, "PBEsol": -33.4}, "core's_part_of_a_in_HSE06_MHz": 80.2, "axial_b_MHz": {"HSE06": -93.5, "DD-PBE0": -92.4, "r²SCAN": -89.0, "PBEsol": -77.3}, "principal_values_in_HSE06_MHz": [-239, 42.6, 40.9], "axis_of_b_in_HSE06": "0.91 0.19 0.37", "quadrupole_coupling_eQVzz/h_MHz": {"HSE06": -9.55, "DD-PBE0": -9.41, "r²SCAN": -8.7, "PBEsol": -7.41}, "η_in_HSE06": 0.29}, {"nucleus": "¹⁷O", "count": 1, "place_Å": "-3.41 -2.61 -0.73", "from_the_nearest_atom_with_the_most_spin_Å": 2.09, "neighbours": "1 O at 2.09 Å and 4 Hf at 2.15 to 2.45 Å", "spin_on_each_atom": {"HSE06": 0.396, "DD-PBE0": 0.396, "r²SCAN": 0.389, "PBEsol": 0.374}, "spin_in_its_sphere_in_HSE06": {"s": 0.012, "p": 0.34}, "isotropic_a_MHz": {"HSE06": -75.3, "DD-PBE0": -72.3, "r²SCAN": -91.3, "PBEsol": -53.6}, "core's_part_of_a_in_HSE06_MHz": 56.3, "axial_b_MHz": {"HSE06": -65.8, "DD-PBE0": -65.8, "r²SCAN": -64.6, "PBEsol": -59.7}, "principal_values_in_HSE06_MHz": [-207, -9.88, -8.97], "axis_of_b_in_HSE06": "0.86 0.05 0.50", "quadrupole_coupling_eQVzz/h_MHz": {"HSE06": -5.9, "DD-PBE0": -5.91, "r²SCAN": -5.67, "PBEsol": -5.22}, "η_in_HSE06": 0.04}, {"nucleus": "¹⁷⁷Hf", "count": 1, "place_Å": "-1.88 -1.53 -1.78", "from_the_nearest_atom_with_the_most_spin_Å": 2.08, "neighbours": "7 O at 2.01 to 2.33 Å", "spin_on_each_atom": {"HSE06": -0.014, "DD-PBE0": -0.013, "r²SCAN": -0.012, "PBEsol": -0.009}, "spin_in_its_sphere_in_HSE06": {"s": -0.001, "p": -0.001, "d": -0.013}, "isotropic_a_MHz": {"HSE06": -27.0, "DD-PBE0": -26.1, "r²SCAN": -24.5, "PBEsol": -20.1}, "axial_b_MHz": {"HSE06": -0.8, "DD-PBE0": -0.78, "r²SCAN": -0.78, "PBEsol": -0.73}, "principal_values_in_HSE06_MHz": [-28.6, -27.0, -25.4]}, {"nucleus": "¹⁷⁷Hf", "count": 1, "place_Å": "-2.29 -3.86 1.06", "from_the_nearest_atom_with_the_most_spin_Å": 2.04, "neighbours": "7 O at 2.01 to 2.45 Å", "spin_on_each_atom": {"HSE06": -0.015, "DD-PBE0": -0.014, "r²SCAN": -0.014, "PBEsol": -0.01}, "spin_in_its_sphere_in_HSE06": {"s": -0.001, "p": -0.001, "d": -0.014}, "isotropic_a_MHz": {"HSE06": -23.8, "DD-PBE0": -22.9, "r²SCAN": -20.6, "PBEsol": -16.1}, "axial_b_MHz": {"HSE06": -0.97, "DD-PBE0": -0.95, "r²SCAN": -0.87, "PBEsol": -0.77}, "principal_values_in_HSE06_MHz": [-25.8, -23.4, -22.2], "axis_of_b_in_HSE06": "0.35 -0.46 0.82"}, {"nucleus": "¹⁷⁷Hf", "count": 1, "place_Å": "-4.05 -4.20 -2.11", "from_the_nearest_atom_with_the_most_spin_Å": 3.93, "neighbours": "7 O at 2.02 to 2.29 Å", "spin_on_each_atom": {"HSE06": 0.005, "DD-PBE0": 0.006, "r²SCAN": 0.005, "PBEsol": 0.006}, "spin_in_its_sphere_in_HSE06": {"p": 0.001, "d": 0.003}, "isotropic_a_MHz": {"HSE06": 6.78, "DD-PBE0": 6.79, "r²SCAN": 4.55, "PBEsol": 3.2}, "axial_b_MHz": {"HSE06": 3.05, "DD-PBE0": 3.11, "r²SCAN": 3.17, "PBEsol": 3.53}, "principal_values_in_HSE06_MHz": [12.9, 3.76, 3.71], "axis_of_b_in_HSE06": "0.12 0.68 0.72"}, {"nucleus": "¹⁷⁷Hf", "count": 1, "place_Å": "-4.48 -1.12 0.53", "from_the_nearest_atom_with_the_most_spin_Å": 3.12, "neighbours": "7 O at 2.03 to 2.26 Å", "spin_on_each_atom": {"HSE06": -0.004, "DD-PBE0": -0.004, "r²SCAN": -0.004, "PBEsol": -0.003}, "spin_in_its_sphere_in_HSE06": {"d": -0.003}, "isotropic_a_MHz": {"HSE06": -6.49, "DD-PBE0": -6.39, "r²SCAN": -7.02, "PBEsol": -6.52}, "axial_b_MHz": {"HSE06": -0.31, "DD-PBE0": -0.3, "r²SCAN": -0.34, "PBEsol": -0.26}, "principal_values_in_HSE06_MHz": [-7.11, -6.23, -6.15], "axis_of_b_in_HSE06": "-0.50 0.70 0.51"}], "agreement_between_methods": {"about": "Each is against HSE06. The overlap is 1 − Σ|s − s′|/Σ(|s| + |s′|) over all atoms, and is 1 where their spins are the same. The counts and the mean are over the shells above that have a principal value of 5 MHz or more in HSE06, and the mean is of the changes' sizes, in the principal value whose axis lies nearest to that of HSE06's largest. DD-PBE0 has nearly HSE06's share of exact exchange in this host, so their agreement is little test.", "DD-PBE0": {"overlap_of_the_atoms'_spins": 0.99, "shells_with_the_same_sign_of_a": "7 of 7", "same_strongest_shell": true, "mean_change_in_the_largest_principal_value_percent": 2}, "r²SCAN": {"overlap_of_the_atoms'_spins": 0.96, "shells_with_the_same_sign_of_a": "7 of 7", "same_strongest_shell": true, "mean_change_in_the_largest_principal_value_percent": 11}, "PBEsol": {"overlap_of_the_atoms'_spins": 0.9, "shells_with_the_same_sign_of_a": "7 of 7", "same_strongest_shell": true, "mean_change_in_the_largest_principal_value_percent": 18}}, "host_crystal": {"space_group": "P2_1/c", "primitive_cell_Å": ["5.1136 0.0000 -0.0068", "0.0000 5.1816 0.0000", "-0.8647 0.0000 5.2237"], "supercell_matrix": [[-1, 2, -1], [1, 2, 1], [2, -1, -1]], "nearest_image_Å": 12.4}, "run_times": ["a rough start in PBEsol or PBEsol+U, an HSE06 relaxation, and the couplings in HSE06 and then in the three other methods, in VASP (145 atoms): 10,314 s on 16 vCPUs (AMD EPYC)."]}